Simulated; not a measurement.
{"material": "Zr₂Si on F-terminated diamond(110)", "family": "contacts to diamond", "design": {"semiconductor": "diamond", "face": "(110)", "contact": "Zr2Si", "termination": "F"}, "name": "Zr₂Si on F-terminated diamond(110)", "semiconductor": "diamond", "semiconductor_face": "(110)", "contact": "Zr2Si", "contact_structure": "relaxed from COD 2310931", "contact_space_group": "I4/mcm", "spin": "none, so any magnetic order is left out", "terminating_element": "F", "segregated_element": null, "method": "Periodic cells of alternating semiconductor and contact, each with two interfaces and its own orientation of the contact, which takes the strain. The learned potential PET-MAD chose each cell's endings and arrangement. Our DFT code then relaxed all but the semiconductor's middle in r²SCAN (PAW, 480 eV). A barrier joins r²SCAN's Fermi level to the bulk's HSE06 band edges through the electrostatic potential in that middle, with spin–orbit coupling in the valence edge. It and the interface energy are means of the cell's two interfaces. The interface energy is against the bulk semiconductor and the strained contact, whose strain energy is the learned potential's, at the chemical potentials given, which are in the middle of any range that is left free, and against the pure element for any added atoms. That with no reservoir has each cell at the potentials that favour it least, of those that the two crystals allow. A relaxation has settled once its forces are under 0.12 eV/Å and the next step promises under 0.03 eV, or once they are under 0.35 eV/Å and two steps have gained under 0.03 eV.", "check_against_measurements": {"summary": "This method failed its comparison with measurements on such contacts. Against published hole barriers of 38 contacts on bare or terminated diamond, it was 0.62 eV off (root mean square), and 0.31 eV too high on average. The difference between two contacts or terminations was 0.66 eV off, which ties with the 0.67 eV of predicting none. Compounds and interface energies are unchecked. That comparison came before terminated faces were made to keep their order, and a rerun of most of those cases was no better. The calculated gap is 5.30 eV, against a measured 5.47 (as quoted by Baumann and Nemanich, Journal of Applied Physics 83, 2072, 1998). So these values are this method's, and aren't known to be a real contact's.", "properties": {}}, "notes": ["the interface energy includes the added atoms' binding, against their own gas or crystal, so it can be negative", "every interface is clean and at 0 K; the search lets the outer 3 to 4 Å of each crystal mix, which for a reactive metal can take up most or all of the contact, as that may be only 11 Å thick", "the search is short and can miss the lowest arrangement, and the barriers have no image lowering or band bending", "the k-mesh is shifted to leave out the zone's centre, so states at a band's very edge aren't sampled; a negative barrier means that the Fermi level lies in the band, and its size is rough", "VASP supplied the band edges' small steps from the k-mesh to the true extrema, and the spin–orbit shift", "each face has one terminating atom for each of its outer atoms, and the search favoured arrangements that keep that layer on it under the contact"], "caution": "Some of these results are doubtful; see the notes after them.", "electron_barrier_eV": 0.85, "hole_barrier_eV": 4.45, "hse06_band_gap_eV": 5.3, "interface_energy_J_per_m2": -3.03, "interface_energy_with_no_reservoir_J_per_m2": -3.03, "values_are": "means over the cells", "cells_without_a_result": 0, "barrier_standard_error_eV": 0.59, "barrier_standard_error_is": "from these cells' scatter", "chemical_potentials_against_the_elements_eV": {"C": 0.0, "Zr": -0.63, "Si": -1.25}, "cells": [{"contact_face": "(101)", "contact_strains_percent": [2.2, -6.5], "area_angstrom2": 53.8, "formula": "C192F24Si12Zr24", "electron_barrier_eV": 0.29, "hole_barrier_eV": 5.01, "interface_energy_J_per_m2": -2.67, "k_mesh": [6, 4, 1], "largest_force_eV_per_angstrom": 0.146, "relaxation_settled": false, "thickest_mixed_layer_angstrom": 0.0, "contact_atoms": 36, "contact_atoms_over_3.6_angstrom_from_the_semiconductors": 36, "structure_from_the_learned_potential": {"lattice_angstrom": [[-5.035, 0.0, 0.0], [-2.518, -10.682, 0.0], [1.239, 3.805, 36.686]], "species": ["Zr", "Zr", "Si", "Si", "Zr", "Zr", "Zr", "Zr", "Si", "Si", "Zr", "Zr", "F", "F", "F", "F", "F", "F", "F", "F", "F", "F", "F", "F", "C", "C", "C", "C", "C", "C", "C", "C", "C", "C", "C", "C", "C", "C", "C", "C", "C", "C", "C", "C", "C", "C", "C", "C", "C", "C", "C", "C", "C", "C", "C", "C", "C", "C", "C", "C", "C", "C", "C", "C", "C", "C", "C", "C", "C", "C", "C", "C", "C", "C", "C", "C", "C", "C", "C", "C", "C", "C", "C", "C", "C", "C", "C", "C", "C", "C", "C", "C", "C", "C", "C", "C", "C", "C", "C", "C", "C", "C", "C", "C", "C", "C", "C", "C", "C", "C", "C", "C", "C", "C", "C", "C", "C", "C", "C", "C", "C", "C", "C", "C", "C", "C", "C", "C", "C", "C", "C", "C", "C", "C", "C", "C", "C", "C", "C", "C", "C", "C", "C", "C", "C", "C", "C", "C", "C", "C", "C", "C", "C", "C", "C", "C", "C", "C", "C", "C", "C", "C", "C", "C", "C", "C", "C", "C", "C", "C", "C", "C", "C", "C", "C", "C", "C", "C", "C", "C", "C", "C", "C", "C", "C", "C", "C", "C", "C", "C", "C", "C", "C", "C", "C", "C", "C", "C", "C", "C", "C", "C", "C", "C", "C", "C", "C", "C", "C", "C", "C", "C", "C", "C", "C", "C", "F", "F", "F", "F", "F", "F", "F", "F", "F", "F", "F", "F", "Zr", "Zr", "Si", "Si", "Zr", "Zr", "Zr", "Zr", "Si", "Si", "Zr", "Zr", "Zr", "Zr", "Si", "Si", "Zr", "Zr", "Zr", "Zr", "Si", "Si", "Zr", "Zr"], "cartesian_positions_angstrom": [[-3.783, -9.939, -15.64], [-2.532, -4.594, -15.636], [-6.283, -9.113, -15.151], [-5.034, -3.764, -15.124], [-3.69, -1.305, -14.819], [-4.951, -6.647, -14.815], [-2.509, -7.336, -13.482], [-1.245, -1.986, -13.416], [-2.497, -10.119, -13.301], [-1.255, -4.784, -13.29], [-5.025, -9.297, -12.67], [-3.781, -4.065, -12.642], [-1.256, -2.248, -10.695], [-5.017, -7.554, -10.693], [-3.777, -5.8, -10.67], [-2.531, -7.555, -10.672], [-2.52, -0.418, -10.668], [-3.778, -2.264, -10.658], [-6.313, -9.38, -10.658], [-5.068, -3.969, -10.617], [-3.767, -9.395, -10.635], [-5.03, -0.405, -10.631], [-2.487, -3.964, -10.621], [-6.291, -5.861, -10.589], [-2.519, -0.924, -9.383], [-1.26, -1.746, -9.398], [-2.52, -8.039, -9.386], [-3.777, -1.755, -9.373], [-5.036, -8.037, -9.385], [-5.034, -0.931, -9.371], [-3.781, -5.307, -9.369], [-6.293, -8.858, -9.38], [-3.781, -8.862, -9.355], [-1.258, -5.319, -9.346], [-5.04, -4.491, -9.337], [-2.515, -4.496, -9.347], [-5.037, -10.665, -8.19], [-7.555, -10.672, -8.185], [-6.298, -9.806, -8.195], [-3.775, -9.812, -8.18], [-3.779, -6.245, -8.186], [-5.038, -7.111, -8.188], [-1.263, -2.686, -8.2], [-2.524, -7.108, -8.185], [-3.772, -2.686, -8.18], [-5.037, -3.544, -8.174], [-2.518, -3.549, -8.176], [-6.293, -6.243, -8.164], [-2.516, -0.888, -6.924], [-6.297, -8.905, -6.924], [-2.52, -8.017, -6.924], [-3.781, -8.905, -6.919], [-5.037, -8.015, -6.925], [-1.264, -1.782, -6.929], [-5.036, -0.89, -6.922], [-3.775, -1.775, -6.921], [-5.035, -4.456, -6.914], [-3.78, -5.348, -6.92], [-6.298, -5.347, -6.906], [-2.519, -4.459, -6.918], [-3.778, -9.8, -5.66], [-6.299, -9.795, -5.662], [-7.555, -10.682, -5.66], [-5.037, -7.121, -5.664], [-2.524, -7.123, -5.665], [-5.038, -10.678, -5.665], [-6.297, -6.234, -5.655], [-1.257, -2.676, -5.665], [-3.778, -2.675, -5.664], [-3.781, -6.232, -5.659], [-5.037, -3.561, -5.66], [-2.52, -3.556, -5.663], [-6.297, -8.897, -4.403], [-1.26, -5.34, -4.399], [-2.522, -8.014, -4.404], [-3.776, -8.905, -4.404], [-3.777, -1.778, -4.408], [-2.517, -0.895, -4.406], [-5.038, -4.449, -4.402], [-3.778, -5.335, -4.404], [-5.034, -8.015, -4.408], [-2.516, -4.448, -4.402], [-5.035, -0.9, -4.404], [-1.26, -1.777, -4.411], [0.0, 0.0, -3.147], [-1.259, -2.67, -3.147], [-2.518, -7.121, -3.147], [-3.777, -9.792, -3.147], [-2.518, 0.0, -3.147], [-3.777, -2.67, -3.147], [-5.036, -7.121, -3.147], [-6.294, -9.792, -3.147], [-5.036, -3.561, -3.147], [-6.294, -6.231, -3.147], [-2.518, -3.561, -3.147], [-3.777, -6.231, -3.147], [-6.294, -8.902, -1.888], [-5.036, -0.89, -1.888], [-1.259, -5.341, -1.888], [-2.518, -8.011, -1.888], [-3.777, -8.902, -1.888], [-2.518, -0.89, -1.888], [-3.777, -5.341, -1.888], [-5.036, -8.011, -1.888], [-3.777, -1.78, -1.888], [-5.036, -4.451, -1.888], [-1.259, -1.78, -1.888], [-2.518, -4.451, -1.888], [-5.036, -7.121, -0.629], [-6.294, -9.792, -0.629], [-5.036, -3.561, -0.629], [-6.294, -6.231, -0.629], [-2.518, -7.121, -0.629], [-3.777, -9.792, -0.629], [-2.518, -3.561, -0.629], [-3.777, -6.231, -0.629], [-2.518, 0.0, -0.629], [-3.777, -2.67, -0.629], [0.0, 0.0, -0.629], [-1.259, -2.67, -0.629], [-3.777, -5.341, 0.629], [-5.036, -8.011, 0.629], [-3.777, -1.78, 0.629], [-5.036, -4.451, 0.629], [-6.294, -5.341, 0.629], [-2.518, -8.011, 0.629], [-1.259, -1.78, 0.629], [-2.518, -4.451, 0.629], [-3.777, -8.902, 0.629], [-2.518, -0.89, 0.629], [-6.294, -8.902, 0.629], [-5.036, -0.89, 0.629], [-2.518, -3.561, 1.888], [-3.777, -6.231, 1.888], [-2.518, 0.0, 1.888], [-3.777, -2.67, 1.888], [-5.036, -3.561, 1.888], [-6.294, -6.231, 1.888], [0.0, 0.0, 1.888], [-1.259, -2.67, 1.888], [-2.518, -7.121, 1.888], [-3.777, -9.792, 1.888], [-5.036, -7.121, 1.888], [-6.294, -9.792, 1.888], [-1.259, -1.78, 3.147], [-2.518, -4.451, 3.147], [-3.777, -8.902, 3.147], [-2.518, -0.89, 3.147], [-3.777, -1.78, 3.147], [-5.036, -4.451, 3.147], [-6.294, -8.902, 3.147], [-5.036, -0.89, 3.147], [-1.259, -5.341, 3.147], [-2.518, -8.011, 3.147], [-3.777, -5.341, 3.147], [-5.036, -8.011, 3.147], [-3.778, -9.79, 4.408], [-3.777, -2.671, 4.403], [-2.517, -10.677, 4.408], [-6.291, -9.795, 4.408], [-5.033, -10.68, 4.403], [-5.036, -3.556, 4.406], [-3.775, -6.235, 4.402], [-2.518, -7.123, 4.403], [-5.036, -7.117, 4.406], [-2.517, -3.558, 4.411], [-6.298, -6.235, 4.402], [-1.259, -2.671, 4.409], [-5.036, -0.888, 5.668], [-3.778, -1.771, 5.66], [-5.038, -8.014, 5.662], [-3.78, -8.897, 5.666], [-6.292, -8.901, 5.669], [-2.514, -0.894, 5.664], [-2.516, -8.016, 5.663], [-3.776, -5.338, 5.662], [-2.517, -4.456, 5.667], [-1.26, -5.341, 5.659], [-5.037, -4.454, 5.662], [-1.255, -1.776, 5.671], [-5.036, -0.0, 6.928], [-3.779, -9.798, 6.918], [-6.292, -6.228, 6.915], [-5.036, -7.118, 6.916], [-6.298, -9.795, 6.935], [-2.518, -3.558, 6.926], [-3.774, -2.669, 6.92], [-1.258, -2.671, 6.926], [-2.519, -7.117, 6.919], [-2.518, -0.002, 6.928], [-3.779, -6.232, 6.921], [-5.03, -3.557, 6.922], [-3.781, -8.884, 8.17], [-5.036, -8.027, 8.174], [-1.255, -5.328, 8.174], [-5.031, -0.903, 8.189], [-2.519, -4.469, 8.188], [-2.524, -8.023, 8.185], [-6.297, -8.881, 8.198], [-3.776, -1.769, 8.183], [-3.776, -5.326, 8.18], [-1.257, -1.766, 8.196], [-5.029, -4.465, 8.187], [-2.521, -0.905, 8.203], [-6.291, -6.257, 9.348], [-5.035, -7.078, 9.349], [-3.775, -2.709, 9.358], [-2.513, -7.082, 9.362], [-2.522, -10.633, 9.367], [-3.774, -6.267, 9.356], [-3.779, -9.809, 9.36], [-1.261, -2.715, 9.377], [-5.034, -10.639, 9.392], [-2.52, -3.532, 9.391], [-6.296, -9.818, 9.394], [-5.032, -3.533, 9.398], [-6.291, -5.689, 10.576], [-5.043, -0.458, 10.638], [-3.769, -9.268, 10.622], [-3.79, -2.145, 10.623], [-5.06, -7.568, 10.653], [-3.774, -5.745, 10.645], [-2.48, -7.573, 10.668], [-1.254, -2.152, 10.642], [-6.3, -9.298, 10.68], [-2.54, -4.0, 10.706], [-2.511, -0.43, 10.704], [-5.006, -4.001, 10.713], [-3.794, -7.274, 12.661], [-2.549, -2.04, 12.669], [-6.319, -6.543, 13.295], [-5.079, -1.216, 13.295], [-5.077, -4.002, 13.459], [-6.34, -9.351, 13.424], [-3.884, -10.03, 14.818], [-2.625, -4.69, 14.822], [-2.54, -7.568, 15.132], [-1.289, -2.225, 15.144], [-3.788, -1.397, 15.634], [-5.041, -6.739, 15.639], [-5.065, -4.053, 16.856], [-6.323, -9.395, 16.848], [-3.804, -8.594, 17.337], [-2.548, -3.249, 17.336], [-2.485, -6.107, 17.643], [-1.228, -0.763, 17.646], [-5.107, -6.768, 19.037], [-3.85, -1.422, 19.043], [-5.046, -9.616, 19.346], [-3.787, -4.278, 19.345], [-2.528, -8.82, 19.841], [-1.27, -3.477, 19.83]]}, "structure_relaxed_in_r2scan": {"lattice_angstrom": [[-5.035, 0.0, 0.0], [-2.518, -10.682, 0.0], [1.135, 3.971, 38.126]], "species": ["Zr", "Zr", "Si", "Si", "Zr", "Zr", "Zr", "Zr", "Si", "Si", "Zr", "Zr", "F", "F", "F", "F", "F", "F", "F", "F", "F", "F", "F", "F", "C", "C", "C", "C", "C", "C", "C", "C", "C", "C", "C", "C", "C", "C", "C", "C", "C", "C", "C", "C", "C", "C", "C", "C", "C", "C", "C", "C", "C", "C", "C", "C", "C", "C", "C", "C", "C", "C", "C", "C", "C", "C", "C", "C", "C", "C", "C", "C", "C", "C", "C", "C", "C", "C", "C", "C", "C", "C", "C", "C", "C", "C", "C", "C", "C", "C", "C", "C", "C", "C", "C", "C", "C", "C", "C", "C", "C", "C", "C", "C", "C", "C", "C", "C", "C", "C", "C", "C", "C", "C", "C", "C", "C", "C", "C", "C", "C", "C", "C", "C", "C", "C", "C", "C", "C", "C", "C", "C", "C", "C", "C", "C", "C", "C", "C", "C", "C", "C", "C", "C", "C", "C", "C", "C", "C", "C", "C", "C", "C", "C", "C", "C", "C", "C", "C", "C", "C", "C", "C", "C", "C", "C", "C", "C", "C", "C", "C", "C", "C", "C", "C", "C", "C", "C", "C", "C", "C", "C", "C", "C", "C", "C", "C", "C", "C", "C", "C", "C", "C", "C", "C", "C", "C", "C", "C", "C", "C", "C", "C", "C", "C", "C", "C", "C", "C", "C", "C", "C", "C", "C", "C", "C", "F", "F", "F", "F", "F", "F", "F", "F", "F", "F", "F", "F", "Zr", "Zr", "Si", "Si", "Zr", "Zr", "Zr", "Zr", "Si", "Si", "Zr", "Zr", "Zr", "Zr", "Si", "Si", "Zr", "Zr", "Zr", "Zr", "Si", "Si", "Zr", "Zr"], "cartesian_positions_angstrom": [[-3.742, -10.027, -16.471], [-2.484, -4.683, -16.468], [-6.254, -9.209, -16.079], [-4.996, -3.869, -16.073], [-3.664, -1.399, -15.683], [-4.922, -6.737, -15.687], [-2.453, -7.377, -14.462], [-1.202, -2.028, -14.47], [-2.457, -10.192, -14.0], [-1.198, -4.851, -14.0], [-4.962, -9.297, -13.683], [-3.704, -3.965, -13.674], [-1.258, -2.256, -10.628], [-5.035, -7.526, -10.625], [-3.774, -5.814, -10.632], [-2.517, -7.524, -10.624], [-2.514, -0.407, -10.621], [-3.777, -2.249, -10.631], [-6.293, -9.372, -10.632], [-5.037, -3.966, -10.622], [-3.777, -9.374, -10.634], [-5.038, -0.404, -10.612], [-2.512, -3.963, -10.627], [-6.293, -5.818, -10.624], [-2.516, -0.918, -9.377], [-1.258, -1.754, -9.38], [-2.518, -8.039, -9.382], [-3.776, -1.752, -9.379], [-5.035, -8.038, -9.381], [-5.036, -0.918, -9.374], [-3.775, -5.312, -9.383], [-6.294, -8.872, -9.38], [-3.777, -8.873, -9.382], [-1.259, -5.312, -9.381], [-5.034, -4.478, -9.376], [-2.517, -4.476, -9.38], [-5.035, -10.669, -8.183], [-7.552, -10.668, -8.18], [-6.293, -9.804, -8.183], [-3.776, -9.804, -8.185], [-3.776, -6.243, -8.185], [-5.035, -7.108, -8.184], [-1.259, -2.685, -8.183], [-2.518, -7.11, -8.183], [-3.776, -2.685, -8.183], [-5.035, -3.548, -8.181], [-2.518, -3.549, -8.182], [-6.294, -6.243, -8.182], [-2.517, -0.89, -6.923], [-6.294, -8.901, -6.923], [-2.518, -8.012, -6.923], [-3.777, -8.901, -6.925], [-5.036, -8.011, -6.924], [-1.259, -1.781, -6.924], [-5.036, -0.891, -6.922], [-3.776, -1.78, -6.924], [-5.035, -4.452, -6.922], [-3.776, -5.34, -6.924], [-6.294, -5.34, -6.922], [-2.518, -4.451, -6.923], [-3.777, -9.791, -5.665], [-6.294, -9.791, -5.664], [-7.553, -10.682, -5.664], [-5.036, -7.122, -5.664], [-2.518, -7.122, -5.664], [-5.036, -10.682, -5.665], [-6.295, -6.231, -5.664], [-1.259, -2.67, -5.665], [-3.776, -2.671, -5.665], [-3.777, -6.23, -5.665], [-5.035, -3.561, -5.664], [-2.517, -3.561, -5.665], [-6.295, -8.902, -4.405], [-1.259, -5.34, -4.405], [-2.518, -8.012, -4.405], [-3.776, -8.902, -4.406], [-3.776, -1.78, -4.406], [-2.517, -0.89, -4.405], [-5.035, -4.451, -4.406], [-3.776, -5.34, -4.405], [-5.036, -8.013, -4.405], [-2.518, -4.45, -4.406], [-5.036, -0.891, -4.405], [-1.259, -1.781, -4.406], [0.0, 0.0, -3.147], [-1.259, -2.67, -3.147], [-2.518, -7.121, -3.147], [-3.777, -9.792, -3.147], [-2.518, 0.0, -3.147], [-3.777, -2.67, -3.147], [-5.036, -7.121, -3.147], [-6.294, -9.792, -3.147], [-5.036, -3.561, -3.147], [-6.294, -6.231, -3.147], [-2.518, -3.561, -3.147], [-3.777, -6.231, -3.147], [-6.294, -8.902, -1.888], [-5.036, -0.89, -1.888], [-1.259, -5.341, -1.888], [-2.518, -8.011, -1.888], [-3.777, -8.902, -1.888], [-2.518, -0.89, -1.888], [-3.777, -5.341, -1.888], [-5.036, -8.011, -1.888], [-3.777, -1.78, -1.888], [-5.036, -4.451, -1.888], [-1.259, -1.78, -1.888], [-2.518, -4.451, -1.888], [-5.036, -7.121, -0.629], [-6.294, -9.792, -0.629], [-5.036, -3.561, -0.629], [-6.294, -6.231, -0.629], [-2.518, -7.121, -0.629], [-3.777, -9.792, -0.629], [-2.518, -3.561, -0.629], [-3.777, -6.231, -0.629], [-2.518, 0.0, -0.629], [-3.777, -2.67, -0.629], [0.0, 0.0, -0.629], [-1.259, -2.67, -0.629], [-3.777, -5.341, 0.629], [-5.036, -8.011, 0.629], [-3.777, -1.78, 0.629], [-5.036, -4.451, 0.629], [-6.294, -5.341, 0.629], [-2.518, -8.011, 0.629], [-1.259, -1.78, 0.629], [-2.518, -4.451, 0.629], [-3.777, -8.902, 0.629], [-2.518, -0.89, 0.629], [-6.294, -8.902, 0.629], [-5.036, -0.89, 0.629], [-2.518, -3.561, 1.888], [-3.777, -6.231, 1.888], [-2.518, 0.0, 1.888], [-3.777, -2.67, 1.888], [-5.036, -3.561, 1.888], [-6.294, -6.231, 1.888], [0.0, 0.0, 1.888], [-1.259, -2.67, 1.888], [-2.518, -7.121, 1.888], [-3.777, -9.792, 1.888], [-5.036, -7.121, 1.888], [-6.294, -9.792, 1.888], [-1.259, -1.78, 3.147], [-2.518, -4.451, 3.147], [-3.777, -8.902, 3.147], [-2.518, -0.89, 3.147], [-3.777, -1.78, 3.147], [-5.036, -4.451, 3.147], [-6.294, -8.902, 3.147], [-5.036, -0.89, 3.147], [-1.259, -5.341, 3.147], [-2.518, -8.011, 3.147], [-3.777, -5.341, 3.147], [-5.036, -8.011, 3.147], [-3.777, -9.791, 4.406], [-3.777, -2.671, 4.405], [-2.518, -10.681, 4.406], [-6.294, -9.792, 4.405], [-5.035, -10.682, 4.406], [-5.036, -3.56, 4.406], [-3.777, -6.231, 4.405], [-2.518, -7.121, 4.407], [-5.035, -7.12, 4.405], [-2.518, -3.56, 4.406], [-6.294, -6.232, 4.404], [-1.259, -2.67, 4.406], [-5.035, -0.89, 5.665], [-3.776, -1.782, 5.664], [-5.035, -8.011, 5.665], [-3.776, -8.901, 5.663], [-6.294, -8.902, 5.663], [-2.518, -0.89, 5.666], [-2.517, -8.012, 5.666], [-3.777, -5.341, 5.663], [-2.517, -4.451, 5.665], [-1.259, -5.342, 5.663], [-5.036, -4.45, 5.665], [-1.259, -1.781, 5.664], [-5.034, 0.001, 6.923], [-3.778, -9.793, 6.917], [-6.293, -6.229, 6.92], [-5.035, -7.118, 6.924], [-6.294, -9.79, 6.92], [-2.517, -3.561, 6.927], [-3.776, -2.672, 6.923], [-1.259, -2.671, 6.922], [-2.517, -7.118, 6.924], [-2.519, 0.0, 6.926], [-3.776, -6.229, 6.922], [-5.036, -3.561, 6.927], [-3.777, -8.89, 8.173], [-5.034, -8.024, 8.189], [-1.258, -5.331, 8.179], [-5.035, -0.902, 8.187], [-2.517, -4.465, 8.194], [-2.519, -8.025, 8.189], [-6.294, -8.887, 8.176], [-3.778, -1.771, 8.182], [-3.777, -5.33, 8.183], [-1.258, -1.769, 8.18], [-5.035, -4.463, 8.196], [-2.519, -0.905, 8.192], [-6.293, -6.258, 9.371], [-5.033, -7.09, 9.39], [-3.776, -2.694, 9.376], [-2.518, -7.089, 9.39], [-2.517, -10.646, 9.382], [-3.776, -6.257, 9.376], [-3.776, -9.812, 9.364], [-1.26, -2.694, 9.375], [-5.036, -10.646, 9.389], [-2.518, -3.528, 9.397], [-6.295, -9.811, 9.366], [-5.036, -3.526, 9.402], [-6.294, -5.692, 10.585], [-5.036, -0.431, 10.646], [-3.771, -9.262, 10.593], [-3.772, -2.139, 10.611], [-5.039, -7.542, 10.68], [-3.772, -5.7, 10.604], [-2.514, -7.544, 10.68], [-1.264, -2.137, 10.609], [-6.302, -9.26, 10.593], [-2.52, -3.989, 10.678], [-2.518, -0.416, 10.67], [-5.038, -3.98, 10.681], [-3.817, -7.369, 13.335], [-2.562, -2.076, 13.337], [-6.323, -6.508, 13.755], [-5.068, -1.174, 13.748], [-5.069, -3.976, 14.167], [-6.321, -9.316, 14.17], [-3.864, -9.952, 15.385], [-2.608, -4.615, 15.394], [-2.531, -7.481, 15.765], [-1.274, -2.141, 15.764], [-3.783, -1.334, 16.182], [-5.04, -6.676, 16.187], [-5.074, -3.99, 17.448], [-6.332, -9.334, 17.446], [-3.81, -8.516, 17.884], [-2.552, -3.172, 17.884], [-2.503, -6.038, 18.249], [-1.243, -0.697, 18.247], [-5.149, -6.688, 19.578], [-3.89, -1.347, 19.58], [-5.099, -9.556, 19.948], [-3.842, -4.216, 19.95], [-2.577, -8.732, 20.38], [-1.32, -3.39, 20.379]]}}, {"contact_face": "(310)", "contact_strains_percent": [1.9, -4.9], "area_angstrom2": 53.8, "formula": "C192F24Si12Zr24", "electron_barrier_eV": 2.02, "hole_barrier_eV": 3.28, "interface_energy_J_per_m2": -3.81, "k_mesh": [6, 4, 1], "largest_force_eV_per_angstrom": 0.273, "relaxation_settled": false, "thickest_mixed_layer_angstrom": 0.0, "contact_atoms": 36, "contact_atoms_over_3.6_angstrom_from_the_semiconductors": 36, "structure_from_the_learned_potential": {"lattice_angstrom": [[-5.035, 0.0, 0.0], [-2.518, -10.682, 0.0], [2.506, 1.456, 36.769]], "species": ["Zr", "Zr", "Si", "Si", "Zr", "Zr", "Zr", "Si", "Si", "Zr", "Zr", "Zr", "F", "F", "F", "F", "F", "F", "F", "F", "F", "F", "F", "F", "C", "C", "C", "C", "C", "C", "C", "C", "C", "C", "C", "C", "C", "C", "C", "C", "C", "C", "C", "C", "C", "C", "C", "C", "C", "C", "C", "C", "C", "C", "C", "C", "C", "C", "C", "C", "C", "C", "C", "C", "C", "C", "C", "C", "C", "C", "C", "C", "C", "C", "C", "C", "C", "C", "C", "C", "C", "C", "C", "C", "C", "C", "C", "C", "C", "C", "C", "C", "C", "C", "C", "C", "C", "C", "C", "C", "C", "C", "C", "C", "C", "C", "C", "C", "C", "C", "C", "C", "C", "C", "C", "C", "C", "C", "C", "C", "C", "C", "C", "C", "C", "C", "C", "C", "C", "C", "C", "C", "C", "C", "C", "C", "C", "C", "C", "C", "C", "C", "C", "C", "C", "C", "C", "C", "C", "C", "C", "C", "C", "C", "C", "C", "C", "C", "C", "C", "C", "C", "C", "C", "C", "C", "C", "C", "C", "C", "C", "C", "C", "C", "C", "C", "C", "C", "C", "C", "C", "C", "C", "C", "C", "C", "C", "C", "C", "C", "C", "C", "C", "C", "C", "C", "C", "C", "C", "C", "C", "C", "C", "C", "C", "C", "C", "C", "C", "C", "C", "C", "C", "C", "C", "C", "F", "F", "F", "F", "F", "F", "F", "F", "F", "F", "F", "F", "Zr", "Zr", "Zr", "Si", "Si", "Zr", "Zr", "Zr", "Si", "Si", "Zr", "Zr", "Zr", "Zr", "Si", "Si", "Zr", "Zr", "Zr", "Zr", "Si", "Si", "Zr", "Zr"], "cartesian_positions_angstrom": [[-5.026, -10.29, -15.769], [-2.507, -3.218, -15.358], [-3.764, -5.779, -15.114], [-6.287, -5.78, -15.113], [-2.508, -8.273, -14.975], [-5.026, -1.242, -14.828], [-5.026, -3.932, -13.531], [-6.27, -9.995, -13.359], [-3.777, -9.993, -13.362], [-5.025, -7.507, -13.299], [-2.511, -5.506, -12.693], [-2.508, -1.618, -12.693], [-2.509, -4.063, -10.726], [-5.043, -7.611, -10.728], [-5.03, -4.036, -10.713], [-5.026, -0.504, -10.71], [-2.53, -7.604, -10.698], [-2.512, -0.465, -10.703], [-3.777, -5.891, -10.614], [-3.778, -2.334, -10.62], [-6.284, -5.89, -10.617], [-1.276, -2.335, -10.613], [-6.3, -9.467, -10.578], [-3.768, -9.462, -10.572], [-5.035, -0.925, -9.404], [-5.035, -4.482, -9.399], [-2.515, -4.494, -9.38], [-5.038, -8.053, -9.391], [-2.518, -8.049, -9.382], [-3.776, -1.752, -9.358], [-2.517, -0.928, -9.373], [-3.775, -5.308, -9.365], [-1.256, -5.312, -9.36], [-1.26, -1.752, -9.352], [-6.296, -8.882, -9.358], [-3.778, -8.875, -9.357], [-5.038, -7.102, -8.2], [-5.033, -3.543, -8.196], [-2.52, -3.541, -8.191], [-2.52, -7.105, -8.19], [-7.558, -10.667, -8.189], [-1.261, -2.686, -8.173], [-5.036, -10.663, -8.184], [-3.774, -2.684, -8.179], [-6.297, -6.246, -8.178], [-3.78, -6.24, -8.181], [-3.782, -9.796, -8.167], [-6.297, -9.8, -8.166], [-5.039, -8.01, -6.926], [-2.517, -0.894, -6.921], [-2.522, -4.454, -6.926], [-5.035, -4.449, -6.922], [-1.259, -1.781, -6.914], [-5.038, -0.896, -6.922], [-2.518, -8.017, -6.92], [-3.78, -5.339, -6.92], [-3.778, -1.781, -6.92], [-1.258, -5.339, -6.921], [-6.294, -8.899, -6.916], [-3.781, -8.897, -6.913], [-2.522, -3.557, -5.664], [-5.035, -7.116, -5.664], [-2.518, -7.119, -5.664], [-2.521, -10.677, -5.666], [-6.295, -6.232, -5.662], [-3.775, -6.232, -5.664], [-3.778, -2.67, -5.661], [-5.037, -10.675, -5.66], [-1.261, -2.674, -5.661], [-5.036, -3.553, -5.663], [-6.298, -9.792, -5.663], [-3.777, -9.794, -5.663], [-5.037, -8.014, -4.405], [-3.773, -5.338, -4.403], [-1.265, -1.776, -4.403], [-5.039, -0.888, -4.408], [-5.032, -4.453, -4.407], [-2.514, -4.453, -4.405], [-3.78, -1.777, -4.403], [-3.776, -8.9, -4.407], [-2.524, -0.888, -4.405], [-2.517, -8.014, -4.404], [-1.257, -5.339, -4.405], [-6.295, -8.902, -4.403], [0.0, 0.0, -3.147], [-1.259, -2.67, -3.147], [-2.518, -7.121, -3.147], [-3.777, -9.792, -3.147], [-2.518, 0.0, -3.147], [-3.777, -2.67, -3.147], [-5.036, -7.121, -3.147], [-6.294, -9.792, -3.147], [-5.036, -3.561, -3.147], [-6.294, -6.231, -3.147], [-2.518, -3.561, -3.147], [-3.777, -6.231, -3.147], [-6.294, -8.902, -1.888], [-5.036, -0.89, -1.888], [-1.259, -5.341, -1.888], [-2.518, -8.011, -1.888], [-3.777, -8.902, -1.888], [-2.518, -0.89, -1.888], [-3.777, -5.341, -1.888], [-5.036, -8.011, -1.888], [-3.777, -1.78, -1.888], [-5.036, -4.451, -1.888], [-1.259, -1.78, -1.888], [-2.518, -4.451, -1.888], [-5.036, -7.121, -0.629], [-6.294, -9.792, -0.629], [-5.036, -3.561, -0.629], [-6.294, -6.231, -0.629], [-2.518, -7.121, -0.629], [-3.777, -9.792, -0.629], [-2.518, -3.561, -0.629], [-3.777, -6.231, -0.629], [-2.518, 0.0, -0.629], [-3.777, -2.67, -0.629], [0.0, 0.0, -0.629], [-1.259, -2.67, -0.629], [-3.777, -5.341, 0.629], [-5.036, -8.011, 0.629], [-3.777, -1.78, 0.629], [-5.036, -4.451, 0.629], [-6.294, -5.341, 0.629], [-2.518, -8.011, 0.629], [-1.259, -1.78, 0.629], [-2.518, -4.451, 0.629], [-3.777, -8.902, 0.629], [-2.518, -0.89, 0.629], [-6.294, -8.902, 0.629], [-5.036, -0.89, 0.629], [-2.518, -3.561, 1.888], [-3.777, -6.231, 1.888], [-2.518, 0.0, 1.888], [-3.777, -2.67, 1.888], [-5.036, -3.561, 1.888], [-6.294, -6.231, 1.888], [0.0, 0.0, 1.888], [-1.259, -2.67, 1.888], [-2.518, -7.121, 1.888], [-3.777, -9.792, 1.888], [-5.036, -7.121, 1.888], [-6.294, -9.792, 1.888], [-1.259, -1.78, 3.147], [-2.518, -4.451, 3.147], [-3.777, -8.902, 3.147], [-2.518, -0.89, 3.147], [-3.777, -1.78, 3.147], [-5.036, -4.451, 3.147], [-6.294, -8.902, 3.147], [-5.036, -0.89, 3.147], [-1.259, -5.341, 3.147], [-2.518, -8.011, 3.147], [-3.777, -5.341, 3.147], [-5.036, -8.011, 3.147], [-3.779, -2.667, 4.412], [-2.511, -7.119, 4.409], [-5.034, -7.121, 4.41], [-3.782, -9.787, 4.406], [-2.521, -3.557, 4.404], [-6.296, -9.792, 4.404], [-3.774, -6.233, 4.408], [-6.292, -6.227, 4.41], [-1.26, -2.669, 4.408], [-5.037, -3.558, 4.407], [-2.523, -10.678, 4.405], [-5.036, -10.68, 4.406], [-5.037, -8.012, 5.668], [-1.256, -1.777, 5.666], [-3.772, -5.336, 5.665], [-5.033, -0.893, 5.665], [-3.775, -1.776, 5.664], [-3.777, -8.893, 5.665], [-6.291, -8.898, 5.662], [-2.514, -8.011, 5.671], [-2.513, -4.452, 5.667], [-1.256, -5.332, 5.666], [-5.031, -4.455, 5.667], [-2.516, -0.896, 5.668], [-3.778, -6.232, 6.918], [-6.295, -9.786, 6.922], [-3.778, -9.792, 6.913], [-2.518, -10.673, 6.918], [-6.299, -6.227, 6.915], [-2.517, 0.011, 6.92], [-1.248, -2.674, 6.916], [-5.024, -3.55, 6.921], [-5.041, -7.109, 6.919], [-2.511, -3.548, 6.922], [-3.769, -2.667, 6.917], [-2.516, -7.111, 6.929], [-1.259, -5.316, 8.174], [-3.777, -8.883, 8.16], [-6.295, -8.886, 8.168], [-3.772, -5.32, 8.173], [-5.034, -0.9, 8.185], [-1.256, -1.76, 8.169], [-5.04, -8.028, 8.18], [-2.52, -4.46, 8.188], [-3.772, -1.758, 8.172], [-2.516, -8.025, 8.189], [-5.031, -4.461, 8.188], [-2.513, -0.901, 8.189], [-3.774, -9.808, 9.347], [-6.292, -6.253, 9.35], [-3.769, -6.252, 9.353], [-5.032, -7.072, 9.364], [-6.292, -9.811, 9.353], [-1.263, -2.695, 9.35], [-3.779, -2.691, 9.353], [-2.518, -10.635, 9.37], [-5.038, -3.508, 9.38], [-2.51, -7.083, 9.396], [-2.521, -3.52, 9.388], [-5.03, -10.631, 9.377], [-6.296, -9.231, 10.579], [-3.767, -9.218, 10.564], [-3.782, -5.667, 10.617], [-3.77, -2.114, 10.609], [-6.275, -5.679, 10.612], [-1.273, -2.119, 10.608], [-5.024, -7.538, 10.688], [-5.032, -0.404, 10.685], [-2.507, -7.516, 10.699], [-2.508, -3.971, 10.706], [-5.025, -3.948, 10.721], [-2.502, -0.388, 10.718], [-5.036, -6.379, 12.676], [-5.039, -2.478, 12.674], [-2.521, -0.483, 13.278], [-3.788, -8.678, 13.353], [-6.286, -8.674, 13.352], [-2.52, -4.051, 13.517], [-2.519, -6.743, 14.814], [-2.517, -10.395, 14.965], [-3.779, -2.203, 15.094], [-1.256, -2.203, 15.095], [-5.036, -4.767, 15.337], [-5.038, -8.37, 15.756], [-2.52, -0.393, 16.924], [-2.518, -3.932, 16.982], [-3.777, -6.424, 17.306], [-6.294, -6.424, 17.308], [-2.52, -8.998, 17.631], [-5.036, -1.932, 17.683], [-5.038, -4.597, 19.071], [-5.038, -8.209, 19.123], [-3.777, -0.101, 19.446], [-1.259, -0.102, 19.446], [-2.52, -2.595, 19.768], [-2.52, -6.135, 19.831]]}, "structure_relaxed_in_r2scan": {"lattice_angstrom": [[-5.035, 0.0, 0.0], [-2.518, -10.682, 0.0], [1.931, 1.47, 37.514]], "species": ["Zr", "Zr", "Si", "Si", "Zr", "Zr", "Zr", "Si", "Si", "Zr", "Zr", "Zr", "F", "F", "F", "F", "F", "F", "F", "F", "F", "F", "F", "F", "C", "C", "C", "C", "C", "C", "C", "C", "C", "C", "C", "C", "C", "C", "C", "C", "C", "C", "C", "C", "C", "C", "C", "C", "C", "C", "C", "C", "C", "C", "C", "C", "C", "C", "C", "C", "C", "C", "C", "C", "C", "C", "C", "C", "C", "C", "C", "C", "C", "C", "C", "C", "C", "C", "C", "C", "C", "C", "C", "C", "C", "C", "C", "C", "C", "C", "C", "C", "C", "C", "C", "C", "C", "C", "C", "C", "C", "C", "C", "C", "C", "C", "C", "C", "C", "C", "C", "C", "C", "C", "C", "C", "C", "C", "C", "C", "C", "C", "C", "C", "C", "C", "C", "C", "C", "C", "C", "C", "C", "C", "C", "C", "C", "C", "C", "C", "C", "C", "C", "C", "C", "C", "C", "C", "C", "C", "C", "C", "C", "C", "C", "C", "C", "C", "C", "C", "C", "C", "C", "C", "C", "C", "C", "C", "C", "C", "C", "C", "C", "C", "C", "C", "C", "C", "C", "C", "C", "C", "C", "C", "C", "C", "C", "C", "C", "C", "C", "C", "C", "C", "C", "C", "C", "C", "C", "C", "C", "C", "C", "C", "C", "C", "C", "C", "C", "C", "C", "C", "C", "C", "C", "C", "F", "F", "F", "F", "F", "F", "F", "F", "F", "F", "F", "F", "Zr", "Zr", "Zr", "Si", "Si", "Zr", "Zr", "Zr", "Si", "Si", "Zr", "Zr", "Zr", "Zr", "Si", "Si", "Zr", "Zr", "Zr", "Zr", "Si", "Si", "Zr", "Zr"], "cartesian_positions_angstrom": [[-4.703, -10.341, -16.101], [-2.177, -3.266, -15.862], [-3.433, -5.801, -15.552], [-5.971, -5.816, -15.544], [-2.179, -8.316, -15.279], [-4.713, -1.253, -15.188], [-4.732, -3.994, -13.909], [-5.933, -10.045, -13.645], [-3.455, -10.067, -13.629], [-4.653, -7.5, -13.73], [-2.175, -5.557, -13.038], [-2.269, -1.797, -13.145], [-3.167, -3.726, -12.438], [-5.047, -7.445, -10.595], [-5.032, -3.932, -10.661], [-5.035, -0.494, -10.678], [-2.503, -7.494, -10.603], [-2.518, -0.427, -10.63], [-3.727, -5.724, -10.729], [-3.679, -2.363, -10.587], [-6.343, -5.686, -10.846], [-1.369, -2.372, -10.623], [-6.31, -9.385, -10.623], [-3.764, -9.377, -10.632], [-5.039, -0.973, -9.411], [-5.04, -4.455, -9.413], [-2.516, -4.407, -9.324], [-5.037, -8.034, -9.368], [-2.518, -8.036, -9.363], [-3.76, -1.788, -9.362], [-2.519, -0.94, -9.364], [-3.731, -5.23, -9.408], [-1.317, -5.218, -9.408], [-1.282, -1.794, -9.372], [-6.296, -8.869, -9.375], [-3.777, -8.865, -9.38], [-5.038, -7.095, -8.192], [-5.038, -3.548, -8.184], [-2.519, -3.56, -8.144], [-2.524, -7.097, -8.193], [-7.557, -10.688, -8.202], [-1.27, -2.693, -8.157], [-5.036, -10.675, -8.186], [-3.77, -2.692, -8.154], [-6.305, -6.235, -8.24], [-3.777, -6.228, -8.224], [-3.777, -9.81, -8.193], [-6.297, -9.813, -8.191], [-5.039, -8.006, -6.93], [-2.519, -0.891, -6.919], [-2.52, -4.443, -6.892], [-5.038, -4.457, -6.93], [-1.258, -1.778, -6.915], [-5.036, -0.892, -6.922], [-2.52, -8.006, -6.93], [-3.774, -5.335, -6.932], [-3.78, -1.78, -6.914], [-1.267, -5.334, -6.936], [-6.299, -8.901, -6.929], [-3.778, -8.9, -6.93], [-2.519, -3.566, -5.647], [-5.038, -7.12, -5.668], [-2.519, -7.122, -5.671], [-2.519, -10.678, -5.669], [-6.296, -6.232, -5.678], [-3.779, -6.232, -5.675], [-3.778, -2.672, -5.658], [-5.037, -10.679, -5.666], [-1.26, -2.672, -5.658], [-5.037, -3.563, -5.668], [-6.296, -9.789, -5.668], [-3.778, -9.79, -5.668], [-5.036, -8.01, -4.408], [-3.776, -5.341, -4.408], [-1.258, -1.778, -4.404], [-5.036, -0.888, -4.406], [-5.036, -4.452, -4.408], [-2.518, -4.449, -4.397], [-3.779, -1.78, -4.404], [-3.778, -8.9, -4.408], [-2.519, -0.89, -4.407], [-2.519, -8.01, -4.407], [-1.26, -5.341, -4.409], [-6.295, -8.9, -4.408], [0.0, 0.0, -3.147], [-1.259, -2.67, -3.147], [-2.518, -7.121, -3.147], [-3.777, -9.792, -3.147], [-2.518, 0.0, -3.147], [-3.777, -2.67, -3.147], [-5.036, -7.121, -3.147], [-6.294, -9.792, -3.147], [-5.036, -3.561, -3.147], [-6.294, -6.231, -3.147], [-2.518, -3.561, -3.147], [-3.777, -6.231, -3.147], [-6.294, -8.902, -1.888], [-5.036, -0.89, -1.888], [-1.259, -5.341, -1.888], [-2.518, -8.011, -1.888], [-3.777, -8.902, -1.888], [-2.518, -0.89, -1.888], [-3.777, -5.341, -1.888], [-5.036, -8.011, -1.888], [-3.777, -1.78, -1.888], [-5.036, -4.451, -1.888], [-1.259, -1.78, -1.888], [-2.518, -4.451, -1.888], [-5.036, -7.121, -0.629], [-6.294, -9.792, -0.629], [-5.036, -3.561, -0.629], [-6.294, -6.231, -0.629], [-2.518, -7.121, -0.629], [-3.777, -9.792, -0.629], [-2.518, -3.561, -0.629], [-3.777, -6.231, -0.629], [-2.518, 0.0, -0.629], [-3.777, -2.67, -0.629], [0.0, 0.0, -0.629], [-1.259, -2.67, -0.629], [-3.777, -5.341, 0.629], [-5.036, -8.011, 0.629], [-3.777, -1.78, 0.629], [-5.036, -4.451, 0.629], [-6.294, -5.341, 0.629], [-2.518, -8.011, 0.629], [-1.259, -1.78, 0.629], [-2.518, -4.451, 0.629], [-3.777, -8.902, 0.629], [-2.518, -0.89, 0.629], [-6.294, -8.902, 0.629], [-5.036, -0.89, 0.629], [-2.518, -3.561, 1.888], [-3.777, -6.231, 1.888], [-2.518, 0.0, 1.888], [-3.777, -2.67, 1.888], [-5.036, -3.561, 1.888], [-6.294, -6.231, 1.888], [0.0, 0.0, 1.888], [-1.259, -2.67, 1.888], [-2.518, -7.121, 1.888], [-3.777, -9.792, 1.888], [-5.036, -7.121, 1.888], [-6.294, -9.792, 1.888], [-1.259, -1.78, 3.147], [-2.518, -4.451, 3.147], [-3.777, -8.902, 3.147], [-2.518, -0.89, 3.147], [-3.777, -1.78, 3.147], [-5.036, -4.451, 3.147], [-6.294, -8.902, 3.147], [-5.036, -0.89, 3.147], [-1.259, -5.341, 3.147], [-2.518, -8.011, 3.147], [-3.777, -5.341, 3.147], [-5.036, -8.011, 3.147], [-3.776, -2.669, 4.409], [-2.518, -7.122, 4.406], [-5.035, -7.12, 4.406], [-3.776, -9.792, 4.407], [-2.518, -3.559, 4.408], [-6.294, -9.793, 4.407], [-3.775, -6.232, 4.404], [-6.295, -6.232, 4.404], [-1.259, -2.669, 4.409], [-5.036, -3.561, 4.398], [-2.518, -10.683, 4.408], [-5.034, -10.682, 4.408], [-5.035, -8.013, 5.665], [-1.258, -1.78, 5.678], [-3.776, -5.339, 5.657], [-5.035, -0.89, 5.67], [-3.774, -1.779, 5.675], [-3.775, -8.903, 5.667], [-6.294, -8.904, 5.667], [-2.517, -8.015, 5.667], [-2.517, -4.448, 5.667], [-1.259, -5.34, 5.659], [-5.035, -4.446, 5.648], [-2.515, -0.889, 5.668], [-3.774, -6.232, 6.912], [-6.295, -9.793, 6.928], [-3.774, -9.79, 6.927], [-2.519, -10.686, 6.929], [-6.296, -6.233, 6.916], [-2.515, -0.003, 6.93], [-1.251, -2.676, 6.938], [-5.033, -3.567, 6.893], [-5.035, -7.119, 6.918], [-2.514, -3.557, 6.93], [-3.777, -2.675, 6.933], [-2.517, -7.119, 6.922], [-1.249, -5.32, 8.161], [-3.775, -8.88, 8.188], [-6.296, -8.882, 8.191], [-3.782, -5.322, 8.155], [-5.031, -0.914, 8.191], [-1.249, -1.775, 8.239], [-5.036, -8.017, 8.187], [-2.515, -4.465, 8.183], [-3.776, -1.781, 8.224], [-2.517, -8.005, 8.202], [-5.035, -4.454, 8.145], [-2.514, -0.913, 8.193], [-3.777, -9.821, 9.372], [-6.269, -6.22, 9.375], [-3.79, -6.226, 9.363], [-5.032, -7.074, 9.369], [-6.296, -9.825, 9.379], [-1.201, -2.793, 9.403], [-3.825, -2.779, 9.407], [-2.52, -10.655, 9.359], [-5.039, -3.605, 9.329], [-2.511, -7.04, 9.412], [-2.514, -3.553, 9.407], [-5.035, -10.656, 9.367], [-6.305, -9.309, 10.628], [-3.766, -9.298, 10.616], [-3.87, -5.656, 10.591], [-3.826, -2.289, 10.732], [-6.179, -5.642, 10.626], [-1.208, -2.322, 10.842], [-5.032, -7.588, 10.64], [-5.053, -0.52, 10.599], [-2.51, -7.519, 10.678], [-2.513, -4.077, 10.652], [-4.313, -4.266, 12.427], [-2.509, -0.559, 10.597], [-5.201, -6.227, 13.084], [-5.302, -2.422, 12.992], [-2.82, -0.5, 13.705], [-4.057, -8.64, 13.623], [-6.534, -8.621, 13.609], [-2.736, -4.015, 13.878], [-2.759, -6.751, 15.156], [-2.777, -10.373, 15.248], [-4.04, -2.208, 15.518], [-1.501, -2.192, 15.509], [-5.298, -4.743, 15.829], [-5.286, -8.35, 16.076], [-2.768, -0.366, 17.286], [-2.768, -3.934, 17.378], [-4.021, -6.449, 17.69], [-6.548, -6.448, 17.698], [-2.772, -9.0, 17.982], [-5.29, -1.934, 18.049], [-5.286, -4.604, 19.432], [-5.285, -8.218, 19.505], [-4.027, -0.088, 19.786], [-1.519, -0.088, 19.794], [-2.773, -2.604, 20.102], [-2.772, -6.171, 20.198]]}}, {"contact_face": "(101)", "contact_strains_percent": [2.8, -7.0], "area_angstrom2": 53.8, "formula": "C156F24Si12Zr24", "electron_barrier_eV": 0.23, "hole_barrier_eV": 5.07, "interface_energy_J_per_m2": -2.62, "rough_electron_barriers_at_the_semiconductors_upper_and_lower_faces_from_the_field_in_its_middle_eV": [0.17, 0.29], "k_mesh": [4, 4, 1], "largest_force_eV_per_angstrom": 0.394, "relaxation_settled": false, "thickest_mixed_layer_angstrom": 0.0, "contact_atoms": 36, "contact_atoms_over_3.6_angstrom_from_the_semiconductors": 36, "structure_from_the_learned_potential": {"lattice_angstrom": [[5.035, 3.561, 0.0], [-5.035, 7.121, 0.0], [-1.538, 1.948, 33.03]], "species": ["Zr", "Zr", "Si", "Si", "Zr", "Zr", "Zr", "Zr", "Si", "Si", "Zr", "Zr", "F", "F", "F", "F", "F", "F", "F", "F", "F", "F", "F", "F", "C", "C", "C", "C", "C", "C", "C", "C", "C", "C", "C", "C", "C", "C", "C", "C", "C", "C", "C", "C", "C", "C", "C", "C", "C", "C", "C", "C", "C", "C", "C", "C", "C", "C", "C", "C", "C", "C", "C", "C", "C", "C", "C", "C", "C", "C", "C", "C", "C", "C", "C", "C", "C", "C", "C", "C", "C", "C", "C", "C", "C", "C", "C", "C", "C", "C", "C", "C", "C", "C", "C", "C", "C", "C", "C", "C", "C", "C", "C", "C", "C", "C", "C", "C", "C", "C", "C", "C", "C", "C", "C", "C", "C", "C", "C", "C", "C", "C", "C", "C", "C", "C", "C", "C", "C", "C", "C", "C", "C", "C", "C", "C", "C", "C", "C", "C", "C", "C", "C", "C", "C", "C", "C", "C", "C", "C", "C", "C", "C", "C", "C", "C", "C", "C", "C", "C", "C", "C", "C", "C", "C", "C", "C", "C", "C", "C", "C", "C", "C", "C", "C", "C", "C", "C", "C", "C", "F", "F", "F", "F", "F", "F", "F", "F", "F", "F", "F", "F", "Zr", "Zr", "Si", "Si", "Zr", "Zr", "Zr", "Zr", "Si", "Si", "Zr", "Zr", "Zr", "Zr", "Si", "Si", "Zr", "Zr", "Zr", "Zr", "Si", "Si", "Zr", "Zr"], "cartesian_positions_angstrom": [[0.496, 5.239, -14.37], [-4.543, 7.025, -14.36], [-0.248, 7.95, -13.93], [-0.251, 2.616, -13.92], [2.504, 2.47, -13.597], [-2.535, 4.25, -13.578], [3.023, 5.013, -12.203], [-2.025, 6.821, -12.204], [0.673, 6.589, -12.035], [0.676, 1.269, -12.027], [0.046, 9.225, -11.488], [-0.003, 3.935, -11.483], [-1.277, 4.814, -9.501], [1.267, 4.822, -9.487], [-1.252, 8.368, -9.473], [1.255, 8.382, -9.466], [3.788, 4.843, -9.44], [1.263, 1.295, -9.399], [0.006, 2.983, -9.344], [2.54, 2.984, -9.33], [-2.524, 6.541, -9.323], [0.006, 10.124, -9.312], [2.498, 6.538, -9.314], [-0.012, 6.514, -9.273], [-1.263, 4.407, -8.148], [1.262, 4.41, -8.14], [3.769, 4.415, -8.124], [-1.257, 7.966, -8.124], [1.25, 7.969, -8.126], [-3.771, 7.966, -8.111], [2.518, 3.576, -8.108], [-0.0, 3.589, -8.098], [-2.524, 3.582, -8.102], [-2.517, 7.139, -8.091], [-0.003, 7.142, -8.08], [-0.003, 0.031, -8.073], [-1.26, 5.356, -6.941], [-1.262, 8.915, -6.93], [-1.261, 1.802, -6.927], [1.258, 5.359, -6.935], [-3.775, 5.355, -6.933], [1.258, 1.794, -6.921], [0.001, 2.656, -6.91], [-2.515, 6.216, -6.908], [2.518, 2.657, -6.914], [2.514, 6.225, -6.908], [-0.003, 9.774, -6.905], [-0.0, 6.22, -6.901], [1.262, 4.447, -5.67], [-1.258, 8.005, -5.665], [-1.26, 4.451, -5.668], [1.259, 8.012, -5.663], [-0.002, 3.564, -5.661], [3.775, 4.449, -5.663], [-3.783, 8.005, -5.662], [-2.52, 3.562, -5.657], [2.517, 3.557, -5.661], [-2.519, 7.121, -5.658], [5.028, 3.556, -5.652], [0.003, 7.121, -5.656], [-1.258, 5.346, -4.408], [-0.0, 2.671, -4.407], [-1.261, 8.9, -4.407], [-3.774, 5.343, -4.406], [2.517, 2.669, -4.404], [1.257, 1.779, -4.408], [2.516, 6.23, -4.405], [-1.259, 1.784, -4.406], [1.255, 5.343, -4.407], [-0.002, 6.233, -4.406], [-2.516, 6.23, -4.405], [-0.001, 9.787, -4.399], [-2.518, 7.121, -3.147], [1.259, 8.011, -3.147], [2.518, 3.561, -3.147], [-3.777, 8.011, -3.147], [0.0, 3.561, -3.147], [3.777, 4.451, -3.147], [0.0, 7.121, -3.147], [-1.259, 4.451, -3.147], [0.0, 0.0, -3.147], [-1.259, 8.011, -3.147], [-2.518, 3.561, -3.147], [1.259, 4.451, -3.147], [-1.259, 8.902, -1.888], [-2.518, 6.231, -1.888], [3.777, 5.341, -1.888], [2.518, 2.67, -1.888], [1.259, 5.341, -1.888], [0.0, 2.67, -1.888], [-3.777, 5.341, -1.888], [0.0, 6.231, -1.888], [1.259, 1.78, -1.888], [0.0, 9.792, -1.888], [-1.259, 5.341, -1.888], [2.518, 6.231, -1.888], [0.0, 0.0, -0.629], [-1.259, 8.011, -0.629], [0.0, 3.561, -0.629], [3.777, 4.451, -0.629], [-2.518, 3.561, -0.629], [1.259, 4.451, -0.629], [-2.518, 7.121, -0.629], [1.259, 8.011, -0.629], [2.518, 3.561, -0.629], [1.259, 0.89, -0.629], [0.0, 7.121, -0.629], [-1.259, 4.451, -0.629], [1.259, 1.78, 0.629], [0.0, 9.792, 0.629], [1.259, 5.341, 0.629], [0.0, 2.67, 0.629], [-1.259, 5.341, 0.629], [2.518, 6.231, 0.629], [-1.259, 8.902, 0.629], [-2.518, 6.231, 0.629], [-1.259, 1.78, 0.629], [2.518, 2.67, 0.629], [-3.777, 5.341, 0.629], [0.0, 6.231, 0.629], [2.518, 3.561, 1.888], [1.259, 0.89, 1.888], [-2.518, 3.561, 1.888], [1.259, 4.451, 1.888], [0.0, 7.121, 1.888], [-1.259, 4.451, 1.888], [0.0, 0.0, 1.888], [-1.259, 8.011, 1.888], [0.0, 3.561, 1.888], [3.777, 4.451, 1.888], [-2.518, 7.121, 1.888], [1.259, 8.011, 1.888], [-1.259, 1.78, 3.147], [2.518, 2.67, 3.147], [-1.259, 5.341, 3.147], [2.518, 6.231, 3.147], [-3.777, 5.341, 3.147], [0.0, 6.231, 3.147], [1.259, 1.78, 3.147], [0.0, 9.792, 3.147], [1.259, 5.341, 3.147], [0.0, 2.67, 3.147], [-1.259, 8.902, 3.147], [-2.518, 6.231, 3.147], [-0.002, 3.559, 4.402], [0.003, 7.12, 4.403], [-2.52, 7.126, 4.399], [-2.515, 3.56, 4.403], [-0.001, 0.002, 4.408], [1.259, 8.004, 4.405], [-1.256, 8.006, 4.4], [2.517, 3.565, 4.407], [-1.259, 4.446, 4.408], [-3.779, 8.008, 4.412], [1.257, 4.444, 4.414], [3.776, 4.444, 4.414], [-2.518, 6.222, 5.649], [-0.001, 2.655, 5.647], [0.004, 6.217, 5.658], [2.52, 6.217, 5.65], [-0.002, 9.77, 5.659], [-1.267, 8.916, 5.661], [-1.258, 5.363, 5.676], [2.511, 2.663, 5.669], [-3.773, 5.357, 5.673], [1.259, 1.798, 5.683], [1.262, 5.361, 5.679], [-1.259, 1.79, 5.686], [-0.004, 7.161, 6.82], [-2.518, 7.137, 6.831], [-0.002, 3.586, 6.818], [0.005, 0.024, 6.837], [-2.512, 3.576, 6.834], [-1.269, 7.971, 6.84], [-1.259, 4.413, 6.864], [-3.774, 7.967, 6.875], [2.506, 3.583, 6.872], [1.27, 7.966, 6.87], [1.249, 4.419, 6.882], [3.775, 4.394, 6.89], [-0.01, 2.956, 8.018], [-2.499, 6.56, 8.066], [2.527, 6.531, 8.054], [-0.014, 6.562, 8.07], [0.022, 10.101, 8.087], [2.492, 3.008, 8.119], [-1.272, 8.436, 8.126], [1.279, 8.398, 8.198], [-1.276, 4.822, 8.211], [1.279, 1.274, 8.227], [1.241, 4.828, 8.236], [3.774, 4.811, 8.246], [-0.028, 0.407, 10.213], [-0.034, 5.707, 10.249], [-0.687, 8.393, 10.767], [-0.676, 3.031, 10.774], [-3.032, 4.596, 10.909], [2.017, 2.844, 10.957], [2.524, 5.393, 12.326], [-2.511, 7.17, 12.324], [0.241, 7.034, 12.661], [0.244, 1.687, 12.667], [-0.508, 4.405, 13.097], [-0.505, 9.746, 13.101], [-3.049, 4.684, 14.422], [1.988, 2.907, 14.427], [1.276, 5.594, 14.858], [-3.758, 7.375, 14.855], [-1.022, 7.201, 15.185], [-1.023, 1.862, 15.189], [-0.526, 4.389, 16.58], [-0.524, 9.728, 16.578], [2.214, 4.215, 16.91], [-2.826, 5.996, 16.91], [1.503, 6.903, 17.346], [1.499, 1.563, 17.342]]}, "structure_relaxed_in_r2scan": {"lattice_angstrom": [[5.035, 3.561, 0.0], [-5.035, 7.121, 0.0], [-1.519, 1.953, 34.77]], "species": ["Zr", "Zr", "Si", "Si", "Zr", "Zr", "Zr", "Zr", "Si", "Si", "Zr", "Zr", "F", "F", "F", "F", "F", "F", "F", "F", "F", "F", "F", "F", "C", "C", "C", "C", "C", "C", "C", "C", "C", "C", "C", "C", "C", "C", "C", "C", "C", "C", "C", "C", "C", "C", "C", "C", "C", "C", "C", "C", "C", "C", "C", "C", "C", "C", "C", "C", "C", "C", "C", "C", "C", "C", "C", "C", "C", "C", "C", "C", "C", "C", "C", "C", "C", "C", "C", "C", "C", "C", "C", "C", "C", "C", "C", "C", "C", "C", "C", "C", "C", "C", "C", "C", "C", "C", "C", "C", "C", "C", "C", "C", "C", "C", "C", "C", "C", "C", "C", "C", "C", "C", "C", "C", "C", "C", "C", "C", "C", "C", "C", "C", "C", "C", "C", "C", "C", "C", "C", "C", "C", "C", "C", "C", "C", "C", "C", "C", "C", "C", "C", "C", "C", "C", "C", "C", "C", "C", "C", "C", "C", "C", "C", "C", "C", "C", "C", "C", "C", "C", "C", "C", "C", "C", "C", "C", "C", "C", "C", "C", "C", "C", "C", "C", "C", "C", "C", "C", "F", "F", "F", "F", "F", "F", "F", "F", "F", "F", "F", "F", "Zr", "Zr", "Si", "Si", "Zr", "Zr", "Zr", "Zr", "Si", "Si", "Zr", "Zr", "Zr", "Zr", "Si", "Si", "Zr", "Zr", "Zr", "Zr", "Si", "Si", "Zr", "Zr"], "cartesian_positions_angstrom": [[0.502, 5.299, -15.355], [-4.533, 7.079, -15.354], [-0.272, 8.008, -15.005], [-0.271, 2.667, -15.008], [2.474, 2.538, -14.579], [-2.562, 4.317, -14.58], [2.983, 5.094, -13.301], [-2.054, 6.872, -13.301], [0.686, 6.659, -12.866], [0.689, 1.319, -12.865], [-0.084, 9.351, -12.644], [-0.086, 4.006, -12.653], [-1.264, 4.936, -9.373], [1.256, 4.934, -9.368], [-1.265, 8.505, -9.355], [1.274, 8.499, -9.354], [3.778, 4.938, -9.355], [1.263, 1.37, -9.361], [0.002, 3.092, -9.378], [2.518, 3.091, -9.367], [-2.514, 6.651, -9.363], [-0.002, 10.206, -9.363], [2.512, 6.642, -9.358], [0.002, 6.647, -9.36], [-1.262, 4.424, -8.123], [1.261, 4.43, -8.116], [3.781, 4.43, -8.114], [-1.259, 7.987, -8.11], [1.26, 7.988, -8.109], [-3.775, 7.984, -8.119], [2.522, 3.596, -8.117], [0.002, 3.593, -8.125], [-2.52, 3.59, -8.117], [-2.516, 7.151, -8.115], [0.001, 7.155, -8.115], [-0.001, 0.031, -8.112], [-1.264, 5.355, -6.926], [-1.258, 8.922, -6.92], [-1.262, 1.796, -6.921], [1.263, 5.358, -6.917], [-3.776, 5.357, -6.917], [1.262, 1.793, -6.921], [-0.001, 2.658, -6.922], [-2.521, 6.217, -6.922], [2.519, 2.661, -6.922], [2.52, 6.22, -6.92], [0.004, 9.776, -6.919], [-0.0, 6.216, -6.924], [1.261, 4.451, -5.662], [-1.26, 8.016, -5.662], [-1.258, 4.451, -5.665], [1.261, 8.012, -5.663], [0.003, 3.565, -5.664], [3.776, 4.451, -5.665], [-3.775, 8.014, -5.66], [-2.517, 3.561, -5.663], [2.515, 3.561, -5.662], [-2.516, 7.119, -5.662], [5.037, 3.563, -5.663], [0.0, 7.122, -5.665], [-1.259, 5.338, -4.404], [-0.0, 2.674, -4.408], [-1.259, 8.906, -4.403], [-3.778, 5.344, -4.406], [2.518, 2.673, -4.404], [1.258, 1.785, -4.403], [2.518, 6.228, -4.406], [-1.256, 1.78, -4.405], [1.261, 5.337, -4.406], [0.002, 6.226, -4.408], [-2.514, 6.228, -4.404], [-0.0, 9.793, -4.406], [-2.518, 7.121, -3.147], [1.259, 8.011, -3.147], [2.518, 3.561, -3.147], [-3.777, 8.011, -3.147], [0.0, 3.561, -3.147], [3.777, 4.451, -3.147], [0.0, 7.121, -3.147], [-1.259, 4.451, -3.147], [0.0, 0.0, -3.147], [-1.259, 8.011, -3.147], [-2.518, 3.561, -3.147], [1.259, 4.451, -3.147], [-1.259, 8.902, -1.888], [-2.518, 6.231, -1.888], [3.777, 5.341, -1.888], [2.518, 2.67, -1.888], [1.259, 5.341, -1.888], [0.0, 2.67, -1.888], [-3.777, 5.341, -1.888], [0.0, 6.231, -1.888], [1.259, 1.78, -1.888], [0.0, 9.792, -1.888], [-1.259, 5.341, -1.888], [2.518, 6.231, -1.888], [0.0, 0.0, -0.629], [-1.259, 8.011, -0.629], [0.0, 3.561, -0.629], [3.777, 4.451, -0.629], [-2.518, 3.561, -0.629], [1.259, 4.451, -0.629], [-2.518, 7.121, -0.629], [1.259, 8.011, -0.629], [2.518, 3.561, -0.629], [1.259, 0.89, -0.629], [0.0, 7.121, -0.629], [-1.259, 4.451, -0.629], [1.259, 1.78, 0.629], [0.0, 9.792, 0.629], [1.259, 5.341, 0.629], [0.0, 2.67, 0.629], [-1.259, 5.341, 0.629], [2.518, 6.231, 0.629], [-1.259, 8.902, 0.629], [-2.518, 6.231, 0.629], [-1.259, 1.78, 0.629], [2.518, 2.67, 0.629], [-3.777, 5.341, 0.629], [0.0, 6.231, 0.629], [2.518, 3.561, 1.888], [1.259, 0.89, 1.888], [-2.518, 3.561, 1.888], [1.259, 4.451, 1.888], [0.0, 7.121, 1.888], [-1.259, 4.451, 1.888], [0.0, 0.0, 1.888], [-1.259, 8.011, 1.888], [0.0, 3.561, 1.888], [3.777, 4.451, 1.888], [-2.518, 7.121, 1.888], [1.259, 8.011, 1.888], [-1.259, 1.78, 3.147], [2.518, 2.67, 3.147], [-1.259, 5.341, 3.147], [2.518, 6.231, 3.147], [-3.777, 5.341, 3.147], [0.0, 6.231, 3.147], [1.259, 1.78, 3.147], [0.0, 9.792, 3.147], [1.259, 5.341, 3.147], [0.0, 2.67, 3.147], [-1.259, 8.902, 3.147], [-2.518, 6.231, 3.147], [0.0, 3.557, 4.404], [0.002, 7.12, 4.407], [-2.521, 7.127, 4.402], [-2.516, 3.561, 4.402], [0.0, 0.003, 4.403], [1.259, 8.011, 4.404], [-1.256, 8.011, 4.407], [2.515, 3.563, 4.405], [-1.257, 4.451, 4.405], [-3.778, 8.014, 4.409], [1.257, 4.452, 4.41], [3.776, 4.449, 4.406], [-2.517, 6.224, 5.659], [0.001, 2.654, 5.658], [-0.0, 6.211, 5.661], [2.515, 6.219, 5.659], [0.002, 9.78, 5.665], [-1.26, 8.918, 5.666], [-1.262, 5.358, 5.664], [2.514, 2.657, 5.661], [-3.773, 5.358, 5.66], [1.259, 1.794, 5.671], [1.258, 5.36, 5.666], [-1.262, 1.794, 5.67], [0.002, 7.148, 6.848], [-2.515, 7.151, 6.856], [-0.002, 3.59, 6.842], [0.003, 0.029, 6.864], [-2.519, 3.589, 6.85], [-1.255, 7.981, 6.857], [-1.26, 4.425, 6.856], [-3.775, 7.982, 6.869], [2.515, 3.593, 6.852], [1.258, 7.986, 6.856], [1.256, 4.421, 6.85], [3.778, 4.42, 6.874], [0.008, 3.06, 8.077], [-2.516, 6.632, 8.097], [2.513, 6.616, 8.086], [-0.01, 6.629, 8.093], [0.014, 10.197, 8.112], [2.523, 3.069, 8.09], [-1.259, 8.49, 8.098], [1.262, 8.485, 8.108], [-1.248, 4.897, 8.127], [1.256, 1.357, 8.128], [1.249, 4.904, 8.113], [3.767, 4.916, 8.132], [0.104, 0.409, 11.102], [0.111, 5.752, 11.118], [-0.662, 8.425, 11.392], [-0.66, 3.081, 11.393], [-2.964, 4.657, 11.815], [2.074, 2.876, 11.812], [2.558, 5.434, 13.07], [-2.478, 7.214, 13.069], [0.267, 7.09, 13.49], [0.267, 1.749, 13.483], [-0.491, 4.455, 13.849], [-0.492, 9.796, 13.848], [-3.004, 4.752, 15.197], [2.031, 2.97, 15.196], [1.276, 5.678, 15.576], [-3.759, 7.457, 15.576], [-1.025, 7.278, 15.96], [-1.024, 1.937, 15.959], [-0.49, 4.424, 17.298], [-0.491, 9.765, 17.298], [2.247, 4.244, 17.69], [-2.789, 6.024, 17.691], [1.489, 6.952, 18.063], [1.488, 1.611, 18.063]]}}], "notes_on_the_results": {"notes": ["in cell 2 some or most of the terminating atoms have left the carbon, so the face is no longer as it's named", "the relaxation of cells 1, 2 and 3 stopped before it had settled, so those values aren't a fully relaxed interface's", "at electron barriers under 0.36 eV the Fermi level is inside r²SCAN's own conduction band, whose electrons may hold the barrier up"]}, "run_times": ["structure search with the learned potential PET-MAD, 3 runs (216 to 252 atoms): 1,821 to 2,053 s each on 16 vCPUs (AMD EPYC).", "r²SCAN relaxation in our DFT code, 3 runs (216 to 252 atoms): 701 to 1,907 s each on 16 vCPUs (Intel Xeon).", "r²SCAN single point in our DFT code, 3 runs (216 to 252 atoms): 843 to 2,328 s each on 16 vCPUs (AMD EPYC, Intel Xeon)."]}